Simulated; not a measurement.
{"formula": "V0.75Fe1.25O3", "space_group": "R-3c", "property": "random alloy", "of": {"alloy": "(V1-xFex)2O3", "x": 0.625}, "method": {"name": "r²SCAN+U (U = 1 eV on V and 2.5 eV on Fe) on a special quasirandom cell of 60 atoms, at 0 K and without the entropy of mixing; the gap is HSE06's without spin–orbit coupling, from that cell's highest filled level to its lowest empty one", "program": "The DFT code, and icet 4.0 for the arrangement", "known_error": "In our tests on 44 magnetic insulators of 3d metals, HSE06 missed the measured gap, mostly an edge of absorption, by 0.7 eV on average, and was usually too wide."}, "notes": ["The gap is that of one small arrangement, whose outermost levels may lie on a few atoms, so it can differ in a larger cell.", "r²SCAN+U can choose the wrong magnetic order for an end member, or give one to a crystal that really has none.", "The distances are means over each shared site's 6 nearest atoms.", "The formation energy is relative to V's fitted energy, Fe's fitted energy and O₂'s fitted energy.", "Our list of phases has no other structure of this formula, so none was compared."], "structure": {"cell": {"a": 5.052, "c": 13.77}, "sites": [[{"V": 0.375, "Fe": 0.625}, "12c", 0, 0, 0.1462], ["O", "18e", 0.3047, 0, 0.25]], "relaxed_in": "r²SCAN+U", "starting_structure": "one between the relaxed V2O3 and Fe2O3, both begun in the structure of V2O3, which is a measured one from the Crystallography Open Database"}, "values": {"band_gap_eV": 2.02, "mixing_energy_meV_per_atom": 3.1, "interaction_parameter_eV_per_shared_site": 0.033, "formation_energy_eV_per_atom": -2.005, "net_spin_moment_μB_per_atom": null, "mean_sizes_of_spin_moments_in_atomic_spheres_μB": {"V": 1.41, "Fe": 3.87, "O": 0.09}, "density_g_per_cm3": 5.11, "volume_Å3_per_atom": 10.15, "volume_above_vegards_law_percent": 0.0, "mean_nearest_neighbour_distances_Å": {"V–O": 2.02, "Fe–O": 2.04}}, "ground_state": {"method": "r²SCAN+U", "program": "dft", "energy_above_hull_meV_per_atom": 9}, "notes_on_the_results": {"notes": ["Among measured and predicted phases the hull is of FeVO3 (R-3) and Fe2O3 (R-3c), and lies 6 meV per atom below the end members in this structure, from which the mixing energy is taken.", "The cell's spins were started in the antiferromagnetic order that was found for Fe2O3, with its ions' orbitals filled as in the end members. No other start was tried, so a lower state may exist, and a real alloy's spins may be disordered. The mixing energy is taken from each end member's own lowest state, which for V2O3 is antiferromagnetic.", "The cell's net moment of 0.05 μB per atom doesn't count as a value, since it depends on how this one arrangement shares the atoms between the two directions of spin.", "The structure is the supercell's average, in V2O3's symmetry, and the atoms lie up to 0.06 Å from its sites. A learned potential took the relaxation's first steps, and DFT finished it."]}, "run_times": {"this_property": ["r²SCAN+U single point, 29 runs: from 5 s (10 atoms, 320 k-points, light settings) to 29 s (20 atoms, 48 k-points, spin-polarised, light settings) on 4 vCPUs, summing to 8.1 min.", "r²SCAN+U single point, 41 runs (spin-polarised): from 6 s (20 atoms, 200 k-points, light settings) to 6.2 min (60 atoms, 72 k-points) on 16 vCPUs, summing to 15 min.", "r²SCAN+U search for the lowest filling of the orbitals, 4 runs (spin-polarised, light settings): from 11 s to 5.6 min (both of those: 20 atoms, 18 k-points) on 4 vCPUs, summing to 7.2 min.", "r²SCAN+U relaxation (10 atoms, 432 k-points, spin-polarised, 5 steps): 16 s on 4 vCPUs (Intel Xeon 6975P-C).", "r²SCAN+U relaxation, 11 runs (spin-polarised): from 11 s (20 atoms, 90 k-points, 2 steps) to 5.9 min (60 atoms, 36 k-points, 6 steps) on 16 vCPUs (AMD EPYC), summing to 9.7 min.", "r²SCAN+U single point with band energies, 10 runs (spin-polarised): from 7 s (20 atoms, 200 k-points, bands at 8 k-points) to 12 min (60 atoms, 72 k-points, bands at 143 k-points) on 16 vCPUs (AMD EPYC), summing to 21 min.", "The learned potential PET-OMat, first guess at the structure, which DFT may not use (20 atoms): 15 s on 4 vCPUs (AMD EPYC).", "The learned potential PET-OMat, relaxations of the shaken end members, with the choice of their supercell (60 atoms): 30 s on 4 vCPUs (Intel Xeon).", "icet and the learned potential PET-OMat, search for a special quasirandom structure, and its relaxation to start DFT from (60 atoms): 28 s on 4 vCPUs (Intel Xeon).", "HSE06 single point with band energies (60 atoms, 12 k-points, bands at 1 k-point, spin-polarised): 5.2 min on 32 vCPUs (AMD EPYC).", "Together these used 16 vCPU-hours.", "Its runs, timed or not, include those on its pure end members."]}}